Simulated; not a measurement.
{"material": "amorphous Si₈₇Y₁₃ oxide", "family": "silicate glasses and oxynitrides", "design": {"base": "Si", "second": "Y", "second_percent": 13, "third": null, "third_percent": 0, "fourth": null, "fourth_percent": 0, "nitrogen": 0}, "nominal_atomic_percent": {"O": 65.93, "Si": 29.64, "Y": 4.43}, "method": "One cell of this glass, which learned potentials quenched from the melt and DFT then relaxed. One cell's values scatter about the glass's. Springs kept the hot anions from pairing. So fast a quench leaves more disorder than a real glass has, and the composition may really crystallise or unmix. VASP then calculated the cells in r²SCAN+rVV10 at one k-point, without spin. A cell counts as relaxed if no force is over 0.15 eV/Å. A learned potential proposes how the ions follow a strain or a field, and directions in which it slides are pinned. That can leave one cell's modulus a fifth too high. The moduli are Voigt's averages, an upper bound. Neighbours are counted within 1.32 times the cation's usual distance to its three nearest anions, and their means are over the cations. The mean bond length averages each kind of bond's median. The formation energy is from the elements' crystals and molecules, whose runs had their own cutoff and k-meshes, with no correction. The electrons' responses are plain r²SCAN's. The spectrum is of independent electrons on a finer mesh, with the empty bands raised by HSE06's shift. Tauc's line is fitted where α is 30,000 to 200,000 per cm, and no gap is given where it ends well below the cells' lowest transitions. The index is at 633 nm, from ε∞ in a finite field, with that spectrum's dispersion.", "check_against_measurements": {"summary": "Against measurements on dense films and bulk glasses of oxides and oxynitrides, this method's mean error, and its root-mean-square error in a change, were: density 1% low and 5% (45 cases); Young's modulus 18% low and 21% (29 cases); index 1% high and 3% (34 cases); dielectric constant κ 3% low and 37% (76 cases); Tauc gap 13% low and 23% (31 cases, and 1 with no value). Over amorphous materials of all sorts, they were 1% high and 2% for 50 bond lengths, and 1% high and 13% for 53 coordination numbers. No formation energy or thermal conductivity was compared.", "properties": {"density": {"bar": "met", "least_change_taken_as_resolved": "12%"}, "Young's modulus": {"bar": "missed, with an error in a change of 21% (23% among films), against a bar of 11% and 64% for predicting no change", "least_change_taken_as_resolved": "26%"}, "refractive index": {"bar": "missed, with an error in a change of 4.1% among films, against a bar of 3.5% and 19% for predicting no change", "least_change_taken_as_resolved": "7%"}, "dielectric constant κ": {"bar": "missed, with an error in a change of 37% (45% among films), against a bar of 15% and 90% for predicting no change", "least_change_taken_as_resolved": "57%"}, "Tauc gap": {"bar": "missed, with an error in a change of 23%, against a bar of 9% and 39% for predicting no change", "least_change_taken_as_resolved": "26%"}, "mean bond length": {"bar": "missed, with an error in a change of 2.7% among films, against a bar of 2% and 22% for predicting no change", "least_change_taken_as_resolved": "4%"}, "mean coordination number": {"bar": "missed, with an error in a change of 13% (15% among films), against a bar of 10% and 69% for predicting no change", "least_change_taken_as_resolved": "17%"}}}, "atoms_in_the_cell": {"O": 67, "Si": 29, "Y": 6}, "density_g_per_cm3": 2.728, "youngs_modulus_gpa": 66.703, "mean_coordination": 4.286, "mean_bond_length_angstrom": 1.775, "formation_energy_ev_per_atom": -3.099, "static_dielectric_constant": 5.732, "refractive_index": 1.554, "tauc_gap_ev": 6.845, "bulk_modulus_gpa": 47.21, "shear_modulus_gpa": 26.375, "electronic_dielectric_constant": 2.382, "hse06_gap_between_levels_at_gamma_ev": 5.843, "failures": [], "structure_from_the_learned_potential": {"cubic_cell_side_angstrom": 11.391, "positions_angstrom": {"O": [[5.054, 6.56, 8.583], [8.327, 3.084, 1.251], [9.083, 7.457, 1.076], [2.831, 7.449, 9.594], [8.421, 10.143, 3.238], [4.054, 8.732, 4.228], [8.124, 3.615, 5.29], [9.515, 1.593, 6.119], [3.221, 4.664, 9.24], [10.197, 7.991, 5.827], [4.973, 8.812, 9.915], [10.613, 9.33, 2.056], [8.663, 10.42, 5.888], [7.247, 3.017, 10.401], [4.168, 5.924, 0.645], [3.915, 0.753, 0.82], [0.542, 11.086, 6.909], [2.936, 11.06, 8.097], [10.731, 11.296, 3.695], [11.23, 10.863, 11.089], [9.006, 0.43, 8.632], [10.184, 2.842, 8.208], [0.85, 9.611, 9.068], [7.912, 4.875, 8.638], [7.626, 1.013, 4.45], [5.211, 9.798, 0.794], [8.783, 6.989, 9.955], [8.164, 6.26, 5.56], [10.54, 2.109, 10.679], [3.995, 8.777, 7.467], [4.002, 4.968, 6.773], [7.6, 5.401, 0.191], [8.568, 4.942, 3.125], [2.495, 2.925, 7.464], [1.425, 5.396, 7.159], [2.188, 9.614, 11.365], [11.328, 8.181, 11.167], [7.955, 8.131, 7.46], [1.45, 1.534, 0.405], [2.471, 7.986, 2.336], [10.417, 5.08, 4.946], [9.608, 2.538, 3.492], [5.55, 3.886, 8.59], [3.246, 3.366, 0.923], [0.971, 0.879, 9.258], [10.646, 4.223, 1.597], [1.473, 4.818, 2.766], [10.313, 4.853, 9.802], [6.743, 7.875, 0.071], [4.097, 4.672, 3.007], [3.963, 10.831, 5.676], [4.687, 11.058, 3.037], [2.36, 3.988, 5.014], [11.283, 6.771, 2.139], [5.621, 10.849, 7.746], [7.254, 10.252, 10.289], [9.432, 0.261, 1.327], [3.294, 2.124, 10.025], [1.131, 5.55, 0.201], [9.886, 6.331, 7.663], [5.752, 3.809, 1.136], [1.313, 8.559, 4.764], [7.613, 2.381, 7.851], [1.033, 3.589, 9.555], [6.504, 0.64, 1.125], [2.612, 6.451, 4.466], [6.317, 10.06, 4.801]], "Si": [[9.345, 3.7, 2.395], [2.536, 3.135, 9.063], [2.604, 8.06, 3.907], [4.751, 10.188, 4.41], [8.036, 6.937, 0.004], [7.173, 3.883, 0.445], [3.017, 1.928, 0.253], [5.137, 11.331, 1.498], [0.361, 0.952, 10.773], [1.325, 10.985, 8.265], [4.532, 5.083, 8.287], [4.168, 10.434, 7.25], [0.766, 9.551, 10.708], [4.172, 7.924, 8.813], [10.823, 3.296, 9.584], [7.767, 10.76, 4.584], [6.16, 9.288, 10.927], [4.301, 4.529, 1.372], [9.18, 5.767, 8.996], [0.46, 5.324, 1.627], [2.718, 4.967, 3.758], [8.827, 5.006, 4.757], [9.819, 10.697, 2.535], [9.123, 1.719, 7.68], [7.08, 3.518, 8.825], [10.606, 7.957, 1.268], [8.946, 7.279, 6.581], [2.515, 4.319, 6.58], [8.714, 2.162, 4.813]], "Y": [[7.614, 10.192, 7.885], [8.173, 0.774, 11.207], [3.502, 8.025, 0.531], [1.26, 5.993, 9.571], [0.418, 6.529, 5.479], [10.982, 10.068, 5.366]]}}, "structure_relaxed_by_dft": {"cubic_cell_side_angstrom": 11.378, "positions_angstrom": {"O": [[5.06, 6.552, 8.579], [8.325, 3.078, 1.243], [9.065, 7.458, 1.078], [2.825, 7.44, 9.571], [8.404, 10.134, 3.231], [4.047, 8.732, 4.205], [8.116, 3.612, 5.278], [9.52, 1.594, 6.106], [3.222, 4.653, 9.241], [10.187, 7.983, 5.801], [4.966, 8.812, 9.895], [10.605, 9.325, 2.069], [8.662, 10.409, 5.888], [7.257, 3.012, 10.381], [4.173, 5.917, 0.628], [3.896, 0.756, 0.844], [0.54, 11.077, 6.897], [2.932, 11.047, 8.103], [10.695, 11.307, 3.701], [11.204, 10.838, 11.076], [9.019, 0.43, 8.631], [10.174, 2.851, 8.199], [0.841, 9.593, 9.053], [7.911, 4.868, 8.616], [7.616, 1.009, 4.451], [5.203, 9.802, 0.789], [8.768, 6.991, 9.942], [8.151, 6.261, 5.541], [10.51, 2.108, 10.672], [3.979, 8.763, 7.448], [4.0, 4.953, 6.774], [7.592, 5.392, 0.189], [8.568, 4.939, 3.111], [2.489, 2.911, 7.466], [1.424, 5.383, 7.167], [2.187, 9.605, 11.349], [11.312, 8.169, 11.164], [7.948, 8.127, 7.452], [1.429, 1.529, 0.412], [2.456, 7.948, 2.326], [10.41, 5.078, 4.946], [9.601, 2.531, 3.481], [5.548, 3.873, 8.589], [3.223, 3.369, 0.925], [0.956, 0.874, 9.254], [10.646, 4.214, 1.58], [1.476, 4.819, 2.767], [10.298, 4.854, 9.799], [6.721, 7.866, 0.071], [4.099, 4.671, 2.999], [3.963, 10.821, 5.675], [4.71, 11.058, 3.042], [2.356, 3.985, 5.011], [11.26, 6.76, 2.151], [5.615, 10.828, 7.752], [7.252, 10.242, 10.279], [9.422, 0.263, 1.315], [3.288, 2.108, 10.025], [1.138, 5.56, 0.198], [9.88, 6.33, 7.648], [5.741, 3.79, 1.121], [1.313, 8.553, 4.757], [7.612, 2.368, 7.83], [1.031, 3.583, 9.553], [6.498, 0.661, 1.107], [2.624, 6.447, 4.469], [6.313, 10.037, 4.81]], "Si": [[9.346, 3.693, 2.382], [2.534, 3.125, 9.064], [2.601, 8.047, 3.897], [4.751, 10.18, 4.409], [8.021, 6.932, 0.005], [7.166, 3.872, 0.44], [2.998, 1.925, 0.265], [5.136, 11.333, 1.497], [0.34, 0.945, 10.766], [1.319, 10.972, 8.257], [4.534, 5.072, 8.288], [4.161, 10.421, 7.251], [0.761, 9.534, 10.695], [4.17, 7.913, 8.797], [10.808, 3.298, 9.581], [7.76, 10.745, 4.587], [6.147, 9.283, 10.914], [4.295, 4.523, 1.364], [9.171, 5.77, 8.983], [0.466, 5.324, 1.625], [2.721, 4.962, 3.758], [8.817, 5.004, 4.746], [9.803, 10.694, 2.531], [9.128, 1.714, 7.668], [7.082, 3.508, 8.805], [10.591, 7.95, 1.279], [8.935, 7.275, 6.563], [2.513, 4.303, 6.579], [8.71, 2.159, 4.804]], "Y": [[7.616, 10.182, 7.887], [8.169, 0.776, 11.175], [3.493, 8.003, 0.526], [1.258, 5.988, 9.553], [0.425, 6.518, 5.488], [10.977, 10.058, 5.351]]}}, "run_times": ["melt and quench on the learned potential PET-MAD-S 1.6 (with VASP's single points, to correct its pressure), 6 runs (97 to 102 atoms): 4,689 to 10,031 s each on 4 vCPUs (AMD EPYC, Intel Xeon).", "r²SCAN+rVV10 relaxation in VASP, 6 runs (97 to 102 atoms): 278 to 676 s each on 16 vCPUs (AMD EPYC).", "r²SCAN response to a field in VASP, 3 runs (97 to 102 atoms): 1,755 to 2,479 s each on 16 vCPUs (AMD EPYC).", "r²SCAN+rVV10 force constants in VASP, 3 runs (97 to 102 atoms): 431 to 699 s each on 16 vCPUs (AMD EPYC, Intel Xeon).", "r²SCAN+rVV10 elastic constants in VASP, 5 runs (97 to 102 atoms): 1,066 to 1,884 s each on 16 vCPUs (AMD EPYC, Intel Xeon).", "HSE06 levels in VASP, 3 runs (97 to 102 atoms): 194 to 211 s each on 16 vCPUs (AMD EPYC).", "r²SCAN optical spectrum in VASP, 3 runs (97 to 102 atoms): 395 to 840 s each on 16 vCPUs (AMD EPYC, Intel Xeon).", "r²SCAN response to a field in VASP (again, by damped steps, as the Born charges had missed their sum rule), 2 runs (97 to 102 atoms): 909 to 3,107 s each on 16 vCPUs (AMD EPYC, Intel Xeon)."]}